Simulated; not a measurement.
{"title": "Ga(C₂H₅)₃(g) → Ga(C₂H₅)₂* + C₂H₅*, at two neighbouring rebonded atoms at a step's foot (bare Si and bare Si) on otherwise H-covered Si(001)-2×1 with rebonded SB steps", "sort": "dissociative adsorption", "process": "epitaxy on Si from the vapour, or its doping, pretreatment or contamination", "equation": "Ga(C₂H₅)₃(g) → Ga(C₂H₅)₂* + C₂H₅*", "surface": "H-covered Si(001)-2×1 with rebonded SB steps: a strip of the top layer, three dimers long, that repeats every eight surface spacings. The steps cross its dimer rows, and the lower terrace's first atoms are bonded to their edges. Each dangling bond bears H, except at the reacting site. The site is two neighbouring rebonded atoms at a step's foot (Si and Si), which are bare. What it costs to uncover a site isn't counted. In the equation, * marks a group on the surface.", "molecules": ["triethylgallium"], "series": [{"series": "dissociative adsorption, as the face changes (reaction: Ga(C₂H₅)₃(g) → Ga(C₂H₅)₂* + C₂H₅*; crystal: Si; cover of the other sites: H)", "what_changes": "the face", "here": "(001)-2×1 with rebonded SB steps, at two neighbouring rebonded atoms at a step's foot (bare Si and bare Si)"}, {"series": "dissociative adsorption, as the reaction changes (crystal: Si; face: (001)-2×1 with rebonded SB steps; cover of the other sites: H; at two neighbouring rebonded atoms at a step's foot (bare Si and bare Si))", "what_changes": "the reaction", "here": "Ga(C₂H₅)₃(g) → Ga(C₂H₅)₂* + C₂H₅*"}], "method": {"slab": "The slab has 7 atomic layers, and was built at the bulk's r²SCAN+rVV10 lattice constants. Its lowest two layers are held, as is the underside's ending of H. The top's reconstruction and cover were chosen, and weren't tested against others. For this record DFT relaxed all but the 128 held atoms of the slab's 294 (Si₂₀₄H₉₀), in a periodic cell of 15.37 by 30.75 Å at 90° (4.73 nm²) that is 27.5 Å high.", "dft": "Plane-wave PAW DFT in our DFT code, with a cutoff of 510 eV (around which the plane waves fade out), the single k-point (0.25, 0.25), Gaussian smearing of 0.02 eV and a dipole correction. Each gas is one molecule in a box, at the same cutoff. Structures were converged on r²SCAN+rVV10's own forces, to 0.03 eV/Å unless a doubt says otherwise, by our optimiser, in which a learned potential only chooses the next point. Each energy is then a single point with a search for lower electronic states, magnetic ones included. The values in HSE06-D3(BJ), rev-vdW-DF2 and RPBE are such single points on r²SCAN+rVV10's structures, and not those methods' own minima or saddles. RPBE has no dispersion term, so can put a state that dispersion binds, as it does a large adsorbed molecule, far too high.", "search": "Paths were searched with the potential PET-MAD (PET-MAD-S 1.6, learned from r²SCAN without spin), with D3(BJ) added. From 2 choices of reacting atoms it relaxed 107 poses with the bonds half made, tried to climb from 19 of them to saddles, and drove the bonds from 10 other starts, and found 11 paths, repeats included. One of the lowest paths was then tried in DFT. A lower path, or another reaction altogether, may exist. Any barrier between the gas and the path's start wasn't searched for in DFT."}, "known_errors": ["This sort of step missed our check against measurements. Against 3 measured activation energies of hydrides' and HCl's sticking on Si(001) and Ge(001), with zero-point terms added and the lowest of our mechanisms for each, r²SCAN+rVV10 was off by 0.33 eV on average (98% of their mean size), and too low in each. On the same structures the error was 0.26 eV (77%) in HSE06-D3(BJ), 0.21 eV (62%) in rev-vdW-DF2, 0.19 eV (57%) in RPBE. An apparent activation energy of sticking is only a rough measure of the saddle's energy from the gas.", "In 94 random steps of this kind, a second search with two to four times the tries found a path more than 0.1 eV lower, or one with no barrier, in 6, where barriers averaged 1.0 eV. Six slower ones hadn't ended, and neither search can find a mechanism that wasn't among its routes.", "On our structures, mostly of non-metals, VASP's single points repeated 133 of r²SCAN+rVV10's barriers to 0.008 eV on average (1% of their mean size), and 159 reaction energies to 0.012 eV (1%). A finer k-mesh moved such values by under 0.01 eV on average (under 1%), and by 0.17 eV at most.", "Energies are electronic ones, extrapolated to no smearing, with no zero-point, thermal or entropy terms and no spin–orbit coupling. They hold for this slab and coverage, and the slab's size wasn't varied for this case."], "reacting_bonds": {"site_and_mechanism": "Ga(C₂H₅)₂ goes to a surface Si atom and C₂H₅ to the other", "bonds_to_form": ["Ga295–Si23", "C296–Si24"], "bonds_to_break": ["Ga295–C296"]}, "outcome": "No barrier was found along this path. DFT followed it downhill to the reacted state. It starts 0.25 eV below the reactants apart, with the gas's nearest atom 2.8 Å from one of the surface's. The gas can also stay whole, as the adsorbed complex, and the barrier from that is unknown.", "values": [{"quantity": "barrier from the path's start to its end", "definition": "No saddle was found, in r²SCAN+rVV10. The other methods didn't test that.", "eV": {"r²SCAN+rVV10": 0.0}}, {"quantity": "adsorption energy", "definition": "The energy of the adsorbed complex less that of the reactants apart. It's negative where the gas binds, before it reacts. Only places near the reacting sites were searched.", "eV": {"r²SCAN+rVV10": -1.04, "HSE06-D3(BJ)": -1.18, "rev-vdW-DF2": -1.2, "RPBE": 0.14}, "agreement": "The slab's 3 methods with dispersion agree on the sign, and span 0.16 eV, or 15% of r²SCAN+rVV10's value. RPBE, without dispersion, has the opposite sign to r²SCAN+rVV10."}, {"quantity": "reaction energy", "definition": "The energy of the path's end less that of the reactants apart. It's negative where the step releases energy. The product is the minimum in which this path ends, and may not be the lowest.", "eV": {"r²SCAN+rVV10": -3.3, "HSE06-D3(BJ)": -3.49, "rev-vdW-DF2": -3.28, "RPBE": -2.24}, "agreement": "The slab's 3 methods with dispersion agree on the sign, and span 0.21 eV, or 6% of r²SCAN+rVV10's value. RPBE, without dispersion, has the same sign as r²SCAN+rVV10."}, {"quantity": "reaction energy to the lowest product found", "definition": "The same equation's energy, to the lowest product of a separate search over sites and conformers, which a learned potential proposed and DFT relaxed. No path to that product was calculated. This case's series take this value. Its route or site, before it relaxed: Ga(C₂H₅)₂ goes to a surface Si atom and C₂H₅ to the other. In it Si23 is bonded to Si55, Ga295, Si54 and Si27; Si24 is bonded to C296, Si55, Si56 and Si28; Ga295 is bonded to C303, C310 and Si23; C296 is bonded to H301, H302, C297 and Si24. It's the lower of the two in r²SCAN+rVV10, but in RPBE the product of the plain reaction energy lies lower.", "eV": {"r²SCAN+rVV10": -3.39, "HSE06-D3(BJ)": -3.6, "rev-vdW-DF2": -3.37, "RPBE": -2.13}, "agreement": "The slab's 3 methods with dispersion agree on the sign, and span 0.23 eV, or 7% of r²SCAN+rVV10's value. RPBE, without dispersion, has the same sign as r²SCAN+rVV10."}], "states": {"about": "All of these are r²SCAN+rVV10's, unless a key names another method. An atom's number is its place in the cell, and a bonded neighbour is any atom within about 1.3 times the sum of the covalent radii, which at a saddle can be a mere contact. Energies count from the surface before the step, with any arriving gas far away. Stiff vibrations are the harmonic ones above 1300 cm⁻¹, of the atoms around the reacting bonds alone. Bader's charges are left out where their basins were doubtful, and on a slab with covalent bonds between like atoms, where their signs can mislead. Löwdin's are on another scale, and are too positive by the electrons that their orbitals miss, as their mean shows. Atoms' moments are Hirshfeld's. A slab's gap and edges are those of the whole thin slab at its k-points, surface states and underside included, so they aren't the material's own. Those points omit Γ, so they can overstate even the slab's gap, and serve only to compare states. Where a molecule has no bound empty level, its LUMO is a state of its box. The dipole is the whole cell's, and is positive where its positive end is on top.", "in_order": [{"state": "the surface before the step", "is": "a minimum", "bonded_neighbours_Å": {"Si23": "Si55 2.37, Si54 2.38, Si27 2.50", "Si24": "Si55 2.37, Si56 2.38, Si28 2.50"}, "loewdin_charges_e": {"Si23": 0.04, "Si24": 0.04, "mean of all atoms": 0.04}, "moments_muB": {"cell": 0.0, "Si24": 0.59, "Si23": -0.59}, "gap_eV": {"r²SCAN+rVV10": 1.2, "HSE06-D3(BJ)": 1.56}, "band_edges_from_the_vacuum_eV": {"r²SCAN+rVV10": {"highest_filled": -5.09, "lowest_empty": -3.89}, "HSE06-D3(BJ)": {"highest_filled": -5.27, "lowest_empty": -3.71}}, "dipole_e_Å": 0.45}, {"state": "the arriving gas", "is": "a molecule of GaC₆H₁₅", "lengths_Å": {"Ga295–C296": 1.97}, "stiff_vibrations_per_cm": [1448, 3007, 3053], "bonded_neighbours_Å": {"Ga295": "C303 1.97, C296 1.97, C310 1.97", "C296": "H301 1.09, H302 1.10, C297 1.53, Ga295 1.97"}, "loewdin_charges_e": {"Ga295": 0.89, "C296": -0.57, "mean of all atoms": 0.03}, "homo_lumo_gap_eV": {"r²SCAN+rVV10": 4.66, "HSE06-D3(BJ)": 5.38}}, {"state": "the adsorbed complex", "is": "a minimum off the path, the lowest that was found with the gas whole, which may lie at another site", "energy_eV": -1.04, "lengths_Å": {"Ga295–C296": 2.01, "Ga295–Si23": 2.53, "H306–Si54": 3.0}, "stiff_vibrations_per_cm": [1429, 2950, 2994], "bonded_neighbours_Å": {"Si23": "Si55 2.41, Si54 2.41, Si27 2.54, Ga295 2.53", "Si54": "Si90 2.33, Si22 2.40, Si23 2.41, Si86 2.48", "Ga295": "C310 2.00, C303 2.00, C296 2.01, Si23 2.53", "C296": "H301 1.10, H302 1.10, C297 1.53, Ga295 2.01", "H306": "C304 1.10"}, "loewdin_charges_e": {"Si23": 0.01, "Si54": 0.03, "Ga295": 0.55, "C296": -0.53, "H306": 0.14, "mean of all atoms": 0.04}, "gap_eV": {"r²SCAN+rVV10": 0.69, "HSE06-D3(BJ)": 1.09}, "dipole_e_Å": 0.05}, {"state": "the path's start", "is": "no minimum, but the point from which DFT's free relaxation began, as the potential's search placed it", "energy_eV": -0.25, "lengths_Å": {"Ga295–Si23": 4.39, "C296–Si24": 4.15, "Ga295–C296": 1.98}}, {"state": "the path's end", "is": "a minimum", "energy_eV": -3.3, "lengths_Å": {"Ga295–Si23": 2.4, "C296–Si24": 1.9, "Ga295–C296": 3.45}, "stiff_vibrations_per_cm": [1416, 2923, 3038], "bonded_neighbours_Å": {"Si23": "Si55 2.39, Si54 2.40, Si27 2.51, Ga295 2.40", "Si24": "C296 1.90, Si55 2.39, Si56 2.41, Si28 2.51", "Ga295": "C303 1.97, C310 1.98, Si23 2.40", "C296": "H301 1.10, H302 1.10, C297 1.53, Si24 1.90"}, "loewdin_charges_e": {"Si23": -0.04, "Si24": 0.36, "Ga295": 0.61, "C296": -0.48, "mean of all atoms": 0.04}, "gap_eV": {"r²SCAN+rVV10": 1.42, "HSE06-D3(BJ)": 1.85}, "dipole_e_Å": 0.78}]}, "structures": {"about": "Positions in Å of the reacting groups and the atoms that hold them, with the vacuum along +z. The slab is periodic in its plane, so two bonded atoms may be printed a cell apart. The minima and saddles are r²SCAN+rVV10's.", "the path's start": "Si23 7.71 10.65 13.71; Si24 11.52 10.65 13.69; Si27 7.75 13.15 13.57; Si28 11.47 13.15 13.57; Si54 5.77 9.87 12.56; Si55 9.61 9.82 12.55; Si56 13.46 9.87 12.55; Ga295 8.81 9.92 17.90; C296 10.72 10.40 17.76; C297 11.43 10.06 19.08; H298 12.49 10.35 19.06; H299 10.98 10.59 19.93; H300 11.39 8.99 19.31; H301 11.20 9.86 16.93; H302 10.82 11.47 17.55; C303 8.20 8.06 17.60; C304 8.64 7.16 18.77; H305 8.28 6.14 18.65; H306 9.73 7.12 18.86; H307 8.25 7.52 19.73; H308 7.11 8.04 17.50; H309 8.62 7.67 16.67; C310 7.57 11.24 18.68; C311 6.16 10.74 18.97; H312 5.65 10.42 18.05; H313 6.17 9.87 19.63; H314 5.53 11.50 19.44; H315 8.04 11.60 19.61; H316 7.55 12.12 18.02", "the path's end": "Si23 7.72 10.62 13.78; Si24 11.48 10.63 13.76; Si27 7.76 13.12 13.55; Si28 11.47 13.13 13.56; Si54 5.78 9.88 12.56; Si55 9.60 9.86 12.51; Si56 13.44 9.88 12.59; Ga295 7.91 9.95 16.08; C296 11.32 10.10 15.58; C297 12.41 10.63 16.51; H298 12.50 11.71 16.45; H299 12.20 10.37 17.55; H300 13.38 10.20 16.25; H301 11.24 9.01 15.63; H302 10.34 10.50 15.91; C303 8.36 8.10 16.58; C304 9.06 7.99 17.93; H305 9.27 6.94 18.19; H306 10.02 8.52 17.93; H307 8.46 8.41 18.74; H308 7.41 7.54 16.59; H309 8.95 7.65 15.78; C310 7.59 11.42 17.36; C311 6.24 12.10 17.12; H312 6.14 12.46 16.09; H313 5.41 11.41 17.29; H314 6.09 12.95 17.78; H315 7.68 11.06 18.38; H316 8.40 12.16 17.21"}, "run_times": ["relaxations with the learned potential PET-MAD and D3(BJ) (294 atoms): 71 s on 8 vCPUs (AMD EPYC).", "r²SCAN+rVV10 relaxation in our DFT code, with the learned potential PET-MAD choosing the steps, 4 runs (294 atoms): 147 to 1,146 s each on 16 vCPUs (AMD EPYC, Intel Xeon).", "a run of our DFT code that needed more memory, 7 runs (294 to 316 atoms): 276 to 603 s each on 16 vCPUs (AMD EPYC, AMD EPYC 9755, Intel Xeon).", "r²SCAN+rVV10 single point in our DFT code, with a search for lower electronic states, 13 runs (294 to 316 atoms): 250 to 1,131 s each on 32 vCPUs (AMD EPYC, Intel Xeon, Intel Xeon 6975P-C, Intel Xeon Platinum 8488C).", "search for the step's paths with the learned potential PET-MAD and D3(BJ) (316 atoms): 6,165 s on 16 vCPUs (AMD EPYC).", "r²SCAN+rVV10 relaxation in our DFT code, with the learned potential PET-MAD choosing the steps, 7 runs (294 to 316 atoms): 213 to 3,599 s each on 32 vCPUs (AMD EPYC, Intel Xeon).", "r²SCAN+rVV10 relaxation of a molecule in our DFT code, with the learned potential PET-MAD choosing the steps (22 atoms): 70 s on 8 vCPUs (AMD EPYC).", "r²SCAN+rVV10 single point of a molecule in our DFT code, with a search for lower electronic states (22 atoms): 33 s on 8 vCPUs (AMD EPYC).", "r²SCAN+rVV10 search for saddles and their ends in our DFT code, with the learned potential PET-MAD choosing the steps (316 atoms): 5,154 s on 32 vCPUs (Intel Xeon).", "search for the lowest product with the learned potential PET-MAD and D3(BJ) (316 atoms): 1,454 s on 16 vCPUs (AMD EPYC).", "rev-vdW-DF2 single point in our DFT code, with a search for lower electronic states, 2 runs (294 to 316 atoms): 279 to 309 s each on 32 vCPUs (AMD EPYC, Intel Xeon 6975P-C).", "RPBE single point in our DFT code, with a search for lower electronic states (316 atoms): 741 s on 16 vCPUs (AMD EPYC 9755).", "HSE06-D3(BJ) single point in our DFT code, with a search for lower electronic states (316 atoms): 61 s on one H100.", "ωB97M-V single point in our DFT code, with a search for lower electronic states (316 atoms): 297 s on one H100.", "rev-vdW-DF2 single point of a molecule in our DFT code, with a search for lower electronic states (22 atoms): 21 s on 8 vCPUs (AMD EPYC).", "RPBE single point of a molecule in our DFT code, with a search for lower electronic states (22 atoms): 14 s on 8 vCPUs (AMD EPYC).", "HSE06-D3(BJ) single point of a molecule in our DFT code, with a search for lower electronic states (22 atoms): 16 s on one H200.", "RPBE single point in our DFT code, with a search for lower electronic states (294 atoms): 213 s on 32 vCPUs (AMD EPYC).", "HSE06-D3(BJ) single point in our DFT code, with a search for lower electronic states (294 atoms): 51 s on one H200.", "rev-vdW-DF2 single points on 2 structures in our DFT code, with a search for lower electronic states (316 atoms): 645 s on 32 vCPUs (AMD EPYC 9755).", "RPBE single points on 2 structures in our DFT code, with a search for lower electronic states (316 atoms): 667 s on 32 vCPUs (AMD EPYC 9755).", "HSE06-D3(BJ) single points on 2 structures in our DFT code, with a search for lower electronic states (316 atoms): 4,235 s on 32 vCPUs (Intel Xeon).", "r²SCAN+rVV10 force constants by finite differences in our DFT code, 2 runs (316 atoms): 3,793 to 4,518 s each on 16 vCPUs (AMD EPYC).", "r²SCAN+rVV10 force constants by finite differences in our DFT code (22 atoms): 236 s on 8 vCPUs (AMD EPYC).", "r²SCAN+rVV10 force constants by finite differences in our DFT code (294 atoms): 4,057 s on 32 vCPUs (AMD EPYC)."]}